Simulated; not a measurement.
{"formula": "Sm3CuSiS7", "space_group": "P6_3", "property": "piezoelectric response", "method": {"name": "r²SCAN, from the Berry phases and stresses of strained cells, the Born charges and the vibrations at Γ, at 0 K", "program": "our DFT code", "known_error": "In our tests of r²SCAN on three crystals like wurtzite, d₃₃ was 2 to 20% from the measured one, and a soft crystal's coefficients, or those whose electrons' and atoms' parts largely cancel, can be much further off; none of those tests used our PAW files with 4f in the core."}, "notes": ["The coefficients are the independent ones of one domain, in Voigt's notation, with x along a and y in the plane of a and b. e is for a held strain, and d for a free crystal. Both change sign in the inverted crystal.", "The remaining notes are on the crystal's structure and ground state.", "Sm is calculated as trivalent, with its 4f electrons held in the core, so their moment and levels are left out. Its PAW file is pslibrary's, regenerated with an added f projector that was set by agreement with VASP.", "Sm's empty 4f level may really lie below the conduction band, and narrow the gap.", "r²SCAN puts Cu's and Ag's filled d levels too high, so such a compound's gap is typically 0.6 to 1.1 eV too narrow, and can close."], "values": {"largest_longitudinal_e_C_per_m2": 0.92, "largest_longitudinal_d_pC_per_N": 15.2, "largest_shear_d_pC_per_N": 18.4, "size_of_hydrostatic_d_pC_per_N": 1.3, "largest_longitudinal_g_mV_m_per_N": 94.2, "largest_thickness_coupling_k2_percent": 5.3, "largest_shear_thickness_coupling_k2_percent": 6.9, "largest_clamped_film_e31f_C_per_m2": 0.86, "largest_harvesting_figure_GPa": 5.0, "e_C_per_m2": {"e14": -0.08, "e15": -0.25, "e31": -0.42, "e33": 0.92}, "d_pC_per_N": {"d14": -1.9, "d15": -6.4, "d31": -7.0, "d33": 15.2}, "elastic_constants_GPa": {"C11": 132, "C12": 42.8, "C13": 52.6, "C33": 109, "C44": 39.4}}, "structure": {"cell": {"a": 10.063, "c": 5.738}, "sites": [["Sm", "6c", 0.1257, 0.357, 0], ["Cu", "2a", 0, 0, 0.47], ["Si", "2b", "1/3", "2/3", 0.5881], ["S", "2b", "1/3", "2/3", 0.2222], ["S", "6c", 0.0892, 0.253, 0.4813], ["S", "6c", 0.1106, 0.5866, 0.7327]], "relaxed_in": "r²SCAN", "starting_structure": "a calculated one from the Materials Project"}, "ground_state": {"method": "r²SCAN", "program": "our DFT code", "energy_above_hull_meV_per_atom": 0, "magnetic_order_without_4f_moments": "none"}, "notes_on_the_results": {"notes": ["The longitudinal e is largest in size along c, at +0.92 C/m². Of that, +0.17 comes from the electrons with the atoms held, and +0.75 from the atoms' shifts, to which the vibration at 176 cm⁻¹ (67% S and 24% Sm, by kinetic energy) gives +0.55.", "A plate's most nearly longitudinal thickness vibration has a coupling k² of up to 5.3%, with the plate's normal along c. Along it, the static permittivity with the cell held is 16.0, and the stiffness against stretching is 109 GPa. A shear thickness vibration's k² is up to 6.9%, with the normal along any direction 32° from c. Its motion is along (x, y, z) = (0.80, −0.04, −0.59) if the normal lies between x and z, with an e of 0.59 C/m² in size and a stiffness at zero field of 34.3 GPa. The static permittivity along that normal is 15.4.", "In a film that its substrate holds in the plane, the transverse coefficient e₃₁,f, which is the charge on its faces for a stretch in the plane, is up to 0.86 C/m² in size, with the film's normal along c. With that normal, e₃₁,f is −0.86 C/m² for any stretch in the plane. Of the −0.86, −0.14 comes from the electrons with the atoms held, and −0.72 from the atoms' shifts. The harvesting figure e₃₁,f²/ε is up to 5.0 GPa, with the normal along c, where the film's relative permittivity is 16.9.", "In size, the largest longitudinal d is 15.2 pC/N, along c. The largest voltage coefficient g of a plate with electrodes on its faces, which is d over the free crystal's permittivity, both along its normal, is 94.2 mV m/N, along c. The largest shear coefficient of any cut is 18.4 pC/N in size, with the field along any direction 33° from c, and the shear in a plane that contains the field. The hydrostatic coefficient, which is the polarisation that an equal pressure on all sides gives, is 1.3 pC/N in size. For a field along the polar axis, in whichever sense gives the larger result, the least of the three principal strain coefficients is −7.0 pC/N."]}, "run_times": {"this_property": ["Our DFT code, r²SCAN DFPT Γ-point phonons, permittivity and Born charges with their ground state (24 atoms, 45 k-points, 288-point k-mesh for the field's response in a reduced basis): 40 min on 16 vCPUs (Intel Xeon).", "Our DFT code, r²SCAN single point with Berry-phase polarisation, 3 runs (24 atoms, 45 k-points): 55 to 71 s each on 4 vCPUs (Intel Xeon), summing to 3.2 min.", "Our DFT code, r²SCAN single point with Berry-phase polarisation, 2 runs (24 atoms, 45 k-points): 12 to 40 s each on 16 vCPUs.", "Together these used 11 vCPU-hours."]}}